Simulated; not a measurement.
{"formula": "Co", "space_group": "P6_3/mmc", "property": "relaxed structure and ground state", "method": {"name": "AM05", "program": "VASP 6.6.1", "in_general": "The crystal is relaxed with density functional theory in VASP, a plane-wave PAW code, using AM05, a GGA functional, with spin. DFT starts from a learned potential's guess (PET-MAD or PET-OMat) where that lies near the starting structure, and from the starting structure too where the guess goes far. A few collinear magnetic orders are tried wherever a moment survives, and the relaxation keeps the starting symmetry unless such an order lowers it. All this is at 0 K, for perfectly ordered crystals, without zero-point energy, spin–orbit coupling, a Hubbard U or long-range dispersion forces. VASP gives the energies, forces and stresses, and our own optimiser moves the atoms and the cell, with the stress corrected for the finite cutoff."}, "structure": {"cell": {"a": 2.455, "c": 3.963}, "sites": [["Co", "2c", "1/3", "2/3", 0.25]], "relaxed_in": "AM05", "starting_structure": "a measured one from the Crystallography Open Database", "before_relaxation": {"space_group": "P6_3/mmc", "cell": {"a": 2.507, "c": 4.07}, "sites": [["Co", "2c", "1/3", "2/3", 0.25]]}}, "values": {"volume_Å3_per_atom": 10.34, "density_g_per_cm3": 9.46, "formation_energy_eV_per_atom": 0.0, "band_gap_eV": 0.0, "magnetic_order": "ferromagnetic", "net_spin_moment_μB_per_formula_unit": 1.58, "largest_atomic_spin_moment_μB": 1.64}, "measured": ["Measured at an unlisted temperature: a = 2.507 Å and c = 4.070 Å (Taylor and Floyd, Acta Crystallographica, 1950; COD 9010967). The relaxed volume is 6.6% smaller."], "notes_on_the_results": {"notes": ["Relaxed Co: space group P6_3/mmc, 2 atoms in the primitive cell, 10.34 Å³ per atom, 9.46 g/cm³", "Neighbours: Co has 12 Co (6 at 2.44 and 6 at 2.45 Å) [anticuboctahedron].", "Formation energy: 0.000 eV per atom, from ferromagnetic hcp Co (space group P6_3/mmc).", "Magnetism: ferromagnetic, with a net moment of 1.58 μB per formula unit (μ₀M = 1.781 T). The moments within atomic spheres, whose radii are about 0.4 of each atom's shortest bond and so grow with it, are Co 1.64 μB.", "This is the lowest state found from nine collinear starts. On the structure relaxed from parallel spins, rougher runs with fewer k-points give the states these energies in meV per Co, by the share of Co–Co pairs that are opposed: parallel, 0; 1/4 at 2.44 Å and half at 3.46 Å, +114; half at 2.44 Å and 2/3 at 3.46 Å (1.1 μB on Co), +159; half at 2.44 Å and all at 3.46 Å (0.9 μB on Co), +176. With each relaxed and with the full k-points, the best other state lies 105 meV per Co higher. The list leaves out further states, from +185 up.", "Band gap (AM05): none, so it is a metal. The density of states at the Fermi level, averaged over about 0.1 eV, is 0.83 per eV per atom. Its spin polarisation is 62%, in favour of the minority spin."]}, "run_times": {"this_calculation": ["VASP, AM05 single point, 12 runs (light settings): from 14 s (2 atoms, 2,250 k-points) to 3.4 min (2 atoms, 2,250 k-points, spin-polarised) on 16 vCPUs, summing to 15 min.", "The learned potential PET-OMat, finite-difference Hessian to precondition DFT's relaxation, 4 runs: from 10 s (2 atoms) to 13 s (4 atoms) on 4 vCPUs (AMD EPYC), summing to 46 s.", "VASP, AM05 relaxation, 4 runs (spin-polarised): from 49 s (2 atoms, 2,560 k-points, 3 steps) to 3.9 min (4 atoms, 3,388 k-points, 3 steps) on 16 vCPUs, summing to 8.0 min.", "VASP, AM05 single point with band energies (2 atoms, 6,776 k-points, bands at 356 k-points, spin-polarised): 43 s on 16 vCPUs (Intel Xeon).", "Together these used 6.3 vCPU-hours."]}}